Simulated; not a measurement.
{"formula": "Na3Bi3US8", "space_group": "R-3m", "property": "orbital make-up of the electronic states", "method": {"name": "r²SCAN+rVV10, with Löwdin's projections of the states", "program": "our DFT code", "known_error": "In our tests on 61 crystals, our DFT code and VASP agreed within 0.05 eV on a centre and 1 point on a share nine times in ten, but another choice of orbitals often changes a share by 10 to 60% of itself, and typically moves a centre by 0.1 eV, or by 0.3 for an early metal's d and 0.7 for a metal's p."}, "notes": ["Our DFT code projects the states on free atoms' orbitals, made orthogonal by Löwdin's method, and our own script averages over energy, so counts and shares are approximate.", "A shell's centre is the mean energy of the middle 80% of its filled states, over all its element's atoms, and its marks are the means around their 10% and 90% points. Its count includes its share of the bonds, so a formally empty shell has one too.", "Energies are from the valence-band top, and states are counted down to −12 eV, or −17 for Bi 6s, Bi 6p, U 6d and S 3p. A shell may have gaps between its marks, so its centre is a mean and needn't be a level. Weight in a distant band can pull a mark far out, and the centre too.", "In reality the 5f states of U are much changed by spin–orbit coupling and by correlation, which are left out, so their figures are only a rough guide.", "The shares of the highest filled and the lowest empty state are means over any states that are degenerate with them. Those within 0.3 eV can differ, since a flatter band nearby can outweigh that state.", "The rest of the states lies in shells that aren't named, such as most elements' outer s, or in no orbital, as between the atoms. Most metals' empty p shells aren't projected on, so their neighbours' counts and shares take in part of that weight.", "The d shell of U is wide enough to take in part of the neighbours' states, so its weight in the filled states can be too high.", "These states are calculated without spin–orbit coupling, which would split Bi 6p, and could mix or swap the make-up of the band edges.", "The remaining notes are on the crystal's structure and ground state.", "A partly filled 5f shell has several states in r²SCAN, and a calculation can end in one that is up to 0.1 eV per atom above the lowest, with another gap and another ranking of the magnetic orders.", "The ground state's moments on uranium are the spins alone, without the orbital moments that spin–orbit coupling brings. The real moments on uranium, and their order, may be quite different, or they may vanish.", "r²SCAN puts the filled 5f levels of uranium too high and the empty ones too low, so the real gap may be much wider than r²SCAN's.", "The ground state's band edges weren't searched for again with spin–orbit coupling, so its gap with that may be too wide. The ground state's two gaps alone don't show whether spin–orbit coupling has inverted the bands.", "With spin–orbit coupling a gap in r²SCAN+rVV10 is usually too narrow, unless the bands are inverted, so it needn't be nearer the real one than the gap without.", "r²SCAN+rVV10 can choose the wrong magnetic order, or give one to a crystal that really has none."], "caution": "The crystal's structure or ground state is in some doubt; see the notes after the results.", "structure": {"cell": {"a": 8.075, "c": 19.939}, "sites": [["Na", "9d", 0.5, 0, 0.5], ["Bi", "9e", 0.5, 0, 0], ["U", "3a", 0, 0, 0], ["S", "6c", 0, 0, 0.2528], ["S", "18h", 0.1608, 0.8392, 0.0766]], "relaxed_in": "r²SCAN+rVV10", "starting_structure": "a calculated one from the Alexandria database"}, "values": {"filled_shells": {"Bi 6s": {"electrons_per_atom": 2.0, "centre_eV": -10.62, "lower_mark_eV": -14.2, "upper_mark_eV": -3.0}, "Bi 6p": {"electrons_per_atom": 2.1, "centre_eV": null, "lower_mark_eV": null, "upper_mark_eV": -3.2}, "U 6d": {"electrons_per_atom": 2.4, "centre_eV": null, "lower_mark_eV": null, "upper_mark_eV": -2.1}, "U 5f": {"electrons_per_atom": 2.9, "centre_eV": -0.74, "lower_mark_eV": -2.5, "upper_mark_eV": 0.0}, "S 3p": {"electrons_per_atom": 4.8, "centre_eV": -2.92, "lower_mark_eV": -4.8, "upper_mark_eV": -1.7}}, "shares_within_0.3_eV_of_the_valence_band_top_percent": {"U 5f": 88, "S 3p": 9, "Bi 6p": 1, "the rest": 1}, "shares_within_0.3_eV_of_the_conduction_band_bottom_percent": {"U 5f": 74, "S 3p": 15, "Bi 6p": 6, "the rest": 4}, "shares_of_the_highest_filled_state_percent": {"U 5f": 85, "S 3p": 12, "Bi 6p": 2, "the rest": 1}, "shares_of_the_lowest_empty_state_percent": {"U 5f": 39, "Bi 6p": 29, "S 3p": 19, "the rest": 13}}, "ground_state": {"method": "r²SCAN+rVV10", "program": "our DFT code", "energy_above_hull_meV_per_atom": 22, "magnetic_order": "antiferromagnetic"}, "notes_on_the_results": {"notes": ["Part of Bi 6p lies far down, among the s bands, which pull its lower mark down to −12.7 eV, and can pull its centre too, which comes out at −5.18 eV, so neither is given as a value.", "Part of U 6d lies far down, among the s bands, which pull its lower mark down to −13.1 eV, and can pull its centre too, which comes out at −5.28 eV, so neither is given as a value.", "The remaining notes are on the crystal's structure and ground state.", "In its magnetic order, a distortion strains the crystal by up to 0.3%, which is averaged out in the structure that is given."]}, "run_times": {"this_property": ["Our DFT code, r²SCAN+rVV10 single point with density of states (30 atoms, 3×3×3 k-mesh, 245-point k-mesh for the density of states, spin-polarised): 4.3 min on 16 vCPUs (Intel Xeon)."]}}